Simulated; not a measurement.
{"formula": "LiInMo2O8", "space_group": "P2_1/c", "property": "electric field gradients and quadrupole couplings", "method": {"name": "r²SCAN", "program": "dft", "known_error": "In our tests on 74 crystals, 83 quadrupole couplings of various elements lay typically 10% from the measured ones, and within 25% four times in five, though small ones can be far off."}, "notes": ["The gradients are for atoms at rest. Vzz is the tensor's principal value of largest size. A coupling is the size of eQVzz/h, for the isotope's tabulated quadrupole moment Q (Stone, IAEA, INDC(NDS)-0833, 2021). A site's number counts its element's sites in the structure's order.", "Spin–orbit coupling is left out, which can move the gradients at and beside In. In our tests it moved some heavy elements' by next to nothing, and Bi's in Bi₂Se₃ by over half.", "The remaining notes are on the crystal's structure and ground state.", "A real form can lie above another if it is made at high pressure or temperature. DFT can also misrank two forms, as r²SCAN puts rutile above anatase, and hcp Co above bcc.", "In a wide-gap oxide of Ti, V, Nb, Ta, Mo or W, the gap in r²SCAN is typically 0 to 15% below the measured edge of absorption, by our tests."], "caution": "Some of these results are doubtful; see the notes after them.", "structure": {"cell": {"a": 7.155, "b": 8.007, "c": 12.856, "beta": 104.3}, "sites": [["Li", "4e", 0.036, 0.1514, 0.3578], ["In", "4e", 0.3796, 0.1602, 0.0318], ["Mo", "4e", 0.096, 0.7141, 0.4246], ["Mo", "4e", 0.483, 0.5885, 0.172], ["O", "4e", 0.0096, 0.1427, 0.2019], ["O", "4e", 0.0762, 0.1865, 0.9943], ["O", "4e", 0.1311, 0.5753, 0.9118], ["O", "4e", 0.254, 0.6745, 0.145], ["O", "4e", 0.3265, 0.5958, 0.4696], ["O", "4e", 0.3591, 0.2202, 0.3807], ["O", "4e", 0.4245, 0.0606, 0.1884], ["O", "4e", 0.4624, 0.1101, 0.6104]], "relaxed_in": "r²SCAN", "starting_structure": "a measured one from the Crystallography Open Database"}, "values": {"sites": {"Li": {"Vzz_1e21_V_per_m2": 0.085, "asymmetry": 0.52, "isotope": "7Li", "quadrupole_coupling_size_MHz": 0.082, "highest_NQR_line_MHz": 0.043}, "In": {"Vzz_1e21_V_per_m2": 2.73, "asymmetry": 0.95, "Vzz_axis": "at 28° to its shortest bond (to O)", "isotope": "115In", "quadrupole_coupling_size_MHz": 50.9, "highest_NQR_line_MHz": 7.83}, "Mo1": {"Vzz_1e21_V_per_m2": -7.07, "asymmetry": 0.33, "isotope": "95Mo", "quadrupole_coupling_size_MHz": 3.76, "highest_NQR_line_MHz": 1.11}, "Mo2": {"Vzz_1e21_V_per_m2": 1.96, "asymmetry": 0.65, "isotope": "95Mo", "quadrupole_coupling_size_MHz": 1.04, "highest_NQR_line_MHz": 0.292}, "O1": {"Vzz_1e21_V_per_m2": -2.14, "asymmetry": 0.22, "isotope": "17O", "quadrupole_coupling_size_MHz": 1.32, "highest_NQR_line_MHz": 0.394}, "O2": {"Vzz_1e21_V_per_m2": 4.46, "asymmetry": 0.78, "isotope": "17O", "quadrupole_coupling_size_MHz": 2.76, "highest_NQR_line_MHz": 0.758}, "O3": {"Vzz_1e21_V_per_m2": -2.42, "asymmetry": 0.33, "isotope": "17O", "quadrupole_coupling_size_MHz": 1.5, "highest_NQR_line_MHz": 0.44}, "O4": {"Vzz_1e21_V_per_m2": 1.13, "asymmetry": 0.68, "isotope": "17O", "quadrupole_coupling_size_MHz": 0.702, "highest_NQR_line_MHz": 0.196}, "O5": {"Vzz_1e21_V_per_m2": -6.19, "asymmetry": 0.57, "isotope": "17O", "quadrupole_coupling_size_MHz": 3.83, "highest_NQR_line_MHz": 1.09}, "O6": {"Vzz_1e21_V_per_m2": 4.61, "asymmetry": 0.44, "isotope": "17O", "quadrupole_coupling_size_MHz": 2.86, "highest_NQR_line_MHz": 0.828}, "O7": {"Vzz_1e21_V_per_m2": 5.21, "asymmetry": 0.22, "isotope": "17O", "quadrupole_coupling_size_MHz": 3.22, "highest_NQR_line_MHz": 0.958}, "O8": {"Vzz_1e21_V_per_m2": 5.37, "asymmetry": 0.24, "isotope": "17O", "quadrupole_coupling_size_MHz": 3.33, "highest_NQR_line_MHz": 0.987}}}, "ground_state": {"method": "r²SCAN", "program": "dft", "energy_above_hull_meV_per_atom": 11, "magnetic_order": "none"}, "notes_on_the_results": {"notes": ["By Löwdin's projections, In's p orbital along the axis of Vzz holds 0.38 electrons, and the two across it 0.39 each on average. These counts move charge from anions to cations, so they compare only between sites with like neighbours, and to about 0.03 electron. In our tests an imbalance of under 0.2 electron followed the gradient poorly.", "Where the asymmetry is near 1, Vzz's sign and axis say little.", "The remaining notes are on the crystal's structure and ground state.", "The crystal lies 11 meV per atom above another structure of this formula, a measured one (COD 1525895) in space group C2/c."]}, "run_times": {"this_property": ["r²SCAN single point with electric field gradients (48 atoms, 75 k-points): 36 s on 16 vCPUs (Intel Xeon).", "r²SCAN single point (48 atoms, 75 k-points): 62 s on 16 vCPUs (Intel Xeon).", "Together these used 26 vCPU-minutes."]}}